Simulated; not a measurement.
{"formula": "Sr4Te3I2", "space_group": "C2/m", "property": "electric field gradients and quadrupole couplings", "method": {"name": "r²SCAN+rVV10", "program": "dft", "known_error": "In our tests on 74 crystals, 83 quadrupole couplings of various elements lay typically 10% from the measured ones, and within 25% four times in five, though small ones can be far off."}, "notes": ["The gradients are for atoms at rest. Vzz is the tensor's principal value of largest size. A coupling is the size of eQVzz/h, for the isotope's tabulated quadrupole moment Q (Stone, IAEA, INDC(NDS)-0833, 2021). A site's number counts its element's sites in the structure's order.", "Spin–orbit coupling is left out, which can move the gradients at and beside Te and I. In our tests it moved some heavy elements' by next to nothing, and Bi's in Bi₂Se₃ by over half.", "The remaining notes are on the crystal's structure and ground state.", "The gap in r²SCAN+rVV10 is typically 20 to 30% too narrow, by our tests.", "With spin–orbit coupling a gap in r²SCAN+rVV10 is usually too narrow, so it needn't be nearer the real one than the gap without."], "structure": {"cell": {"a": 15.635, "b": 4.7, "c": 11.654, "beta": 120.08}, "sites": [["Sr", "4i", 0.2081, 0, 0.2905], ["Sr", "4i", 0.3961, 0, 0.0969], ["Te", "2a", 0, 0, 0], ["Te", "4i", 0.1958, 0, 0.7993], ["I", "4i", 0.3919, 0, 0.6059]], "relaxed_in": "r²SCAN+rVV10", "starting_structure": "a calculated one from the Alexandria database"}, "values": {"sites": {"Sr1": {"Vzz_1e21_V_per_m2": 1.62, "asymmetry": 0.47, "isotope": "87Sr", "quadrupole_coupling_size_MHz": 11.9, "highest_NQR_line_MHz": 1.96}, "Sr2": {"Vzz_1e21_V_per_m2": 1.45, "asymmetry": 0.04, "isotope": "87Sr", "quadrupole_coupling_size_MHz": 10.7, "highest_NQR_line_MHz": 1.78}, "Te1": {"Vzz_1e21_V_per_m2": 1.35, "asymmetry": 0.57}, "Te2": {"Vzz_1e21_V_per_m2": -1.66, "asymmetry": 0.2}, "I": {"Vzz_1e21_V_per_m2": 6.97, "asymmetry": 0.2, "Vzz_axis": "towards a neighbouring Sr", "isotope": "127I", "quadrupole_coupling_size_MHz": 116, "highest_NQR_line_MHz": 34.5}}}, "ground_state": {"method": "r²SCAN+rVV10", "program": "dft", "energy_above_hull_meV_per_atom": 50, "magnetic_order": "none"}, "notes_on_the_results": {"notes": ["By Löwdin's projections, I's p orbital along the axis of Vzz holds 1.75 electrons, and the two across it 1.79 each on average. These counts move charge from anions to cations, so they compare only between sites with like neighbours, and to about 0.03 electron. In our tests an imbalance of under 0.2 electron followed the gradient poorly."]}, "run_times": {"this_property": ["r²SCAN+rVV10 single point with electric field gradients (9 atoms, 108 k-points): 41 s on 4 vCPUs (Intel Xeon).", "r²SCAN+rVV10 single point (9 atoms, 108 k-points): 59 s on 4 vCPUs (Intel Xeon).", "Together these used 6.7 vCPU-minutes."]}}